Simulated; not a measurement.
{"formula": "Ca3PtAu3", "space_group": "C2/m", "property": "electric field gradients and quadrupole couplings", "method": {"name": "r²SCAN", "program": "dft", "known_error": "These runs use's own PAW data, which differ from the ground state's."}, "notes": ["The gradients are for atoms at rest. Vzz is the tensor's principal value of largest size. A coupling is the size of eQVzz/h, for the isotope's tabulated quadrupole moment Q (Stone, IAEA, INDC(NDS)-0833, 2021). A site's number counts its element's sites in the structure's order.", "Spin–orbit coupling is left out, which can move the gradients at and beside Pt and Au. In our tests it moved some heavy elements' by next to nothing, and Bi's in Bi₂Se₃ by over half.", "We haven't compared a gradient at Pt with measurement, so the known error doesn't cover it."], "caution": "Some of these results are doubtful; see the notes after them.", "values": {"sites": {"Ca1": {"Vzz_1e21_V_per_m2": 2.21, "asymmetry": 0.02, "isotope": "43Ca", "quadrupole_coupling_size_MHz": 2.18, "highest_NQR_line_MHz": 0.467}, "Ca2": {"Vzz_1e21_V_per_m2": -0.66, "asymmetry": 0.57, "isotope": "43Ca", "quadrupole_coupling_size_MHz": 0.647, "highest_NQR_line_MHz": 0.134}, "Ca3": {"Vzz_1e21_V_per_m2": 1.53, "asymmetry": 0.27, "isotope": "43Ca", "quadrupole_coupling_size_MHz": 1.51, "highest_NQR_line_MHz": 0.322}, "Pt": {"Vzz_1e21_V_per_m2": 13.2, "asymmetry": 0.91}, "Au1": {"Vzz_1e21_V_per_m2": -12.8, "asymmetry": 0.76, "Vzz_axis": "at 50° to its shortest bond (to Pt)", "isotope": "197Au", "quadrupole_coupling_size_MHz": 170, "highest_NQR_line_MHz": 92.6}, "Au2": {"Vzz_1e21_V_per_m2": -7.73, "asymmetry": 0.78, "Vzz_axis": "at 17° to its shortest bond (to Au)", "isotope": "197Au", "quadrupole_coupling_size_MHz": 102, "highest_NQR_line_MHz": 56.1}, "Au3": {"Vzz_1e21_V_per_m2": -28.8, "asymmetry": 0.41, "Vzz_axis": "towards a neighbouring Pt", "isotope": "197Au", "quadrupole_coupling_size_MHz": 380, "highest_NQR_line_MHz": 195}}}, "structure": {"cell": {"a": 10.762, "b": 4.114, "c": 15.52, "beta": 106.1}, "sites": [["Ca", "4i", 0.0256, 0, 0.388], ["Ca", "4i", 0.1087, 0, 0.9225], ["Ca", "4i", 0.2387, 0, 0.2394], ["Pt", "4i", 0.2795, 0, 0.6298], ["Au", "4i", 0.3641, 0, 0.4636], ["Au", "4i", 0.3875, 0, 0.9242], ["Au", "4i", 0.4884, 0, 0.7742]], "relaxed_in": "r²SCAN", "starting_structure": "a calculated one from the Alexandria database"}, "ground_state": {"method": "r²SCAN", "program": "dft", "energy_above_hull_meV_per_atom": 43, "magnetic_order": "none"}, "notes_on_the_results": {"notes": ["At Au2, a coarser mesh of k-points changes the gradient by 5%.", "By Löwdin's projections in the DFT code, Au1's d orbitals hold 9.72 electrons, and dxy + dx²−y² − (dxz + dyz)/2 − dz² is +0.01, with z along the axis of Vzz; Au2's d orbitals hold 9.73 electrons, and dxy + dx²−y² − (dxz + dyz)/2 − dz² is 0.00, with z along the axis of Vzz; Au3's d orbitals hold 9.70 electrons, and dxy + dx²−y² − (dxz + dyz)/2 − dz² is +0.03, with z along the axis of Vzz. These counts move charge from anions to cations, so they compare only between sites with like neighbours, and to about 0.03 electron. A positive imbalance makes Vzz more positive, but uneven p orbitals, which aren't counted, often outweigh it.", "The gradient at Pt is what is left of large parts that cancel.", "The gradient at Au1, Au2 and Au3 is less sure than the known error says. Those of linear gold(I) were 11 to 38% too small, and those of square-planar gold(III) up to 1.9 mm/s off, most of all where the measured one is near zero.", "At Ca1, Ca2, Ca3 and Pt, a coarser mesh of k-points may change the gradient by up to a quarter, or by 0.04 × 10²¹ V/m² where it is small.", "Where the asymmetry is near 1, Vzz's sign and axis say little."]}, "run_times": {"this_property": ["r²SCAN single point with electric field gradients (14 atoms, 576 k-points): 79 s on 16 vCPUs (Intel Xeon).", "r²SCAN single point with electric field gradients on a coarser k-mesh as a check (14 atoms, 288 k-points): 51 s on 4 vCPUs (AMD EPYC).", "r²SCAN single point (14 atoms, 288 k-points): 29 s on 16 vCPUs (Intel Xeon).", "Together these used 32 vCPU-minutes."]}}